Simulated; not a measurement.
{"formula": "NaInSn2Br8", "space_group": "P2/m", "property": "refractive index and optical absorption", "method": {"name": "r²SCAN+rVV10 by independent particles, moved to HSE06's gap, without excitons, local fields, phonons or spin–orbit coupling", "program": "dft", "known_error": "In our tests on 54 crystals with direct gaps over 1.2 eV, it missed the refractive index measured below the gap by 3% on average, while Abbe numbers were about a quarter too high, and absorption near the edge was often only half the measured."}, "notes": ["The onsets share the error of HSE06's gap. In our tests on 31 oxides and halides of Zn, Cd, Ga, In, Ge, Sn or Sb, HSE06's gap was nearly always narrower than the measured one, by 0.55 eV on average.", "Coordinates of k are in the reciprocal axes of the conventional cell.", "The remaining notes are on the crystal's structure and ground state.", "The gap of a halide in r²SCAN+rVV10 is typically 25 to 35% too narrow, by our tests."], "structure": {"cell": {"a": 6.574, "b": 8.296, "c": 7.046, "beta": 91.79}, "sites": [["Na", "1a", 0, 0, 0], ["In", "1b", 0, 0.5, 0], ["Sn", "2l", 0.5, 0.2532, 0.5], ["Br", "2m", 0.2627, 0, 0.6491], ["Br", "2n", 0.2097, 0.5, 0.6818], ["Br", "4o", 0.2452, 0.2635, 0.1421]], "relaxed_in": "r²SCAN+rVV10", "starting_structure": "a calculated one from the Alexandria database"}, "values": {"refractive_index_at_long_wavelengths": 2.18, "electronic_permittivity": 4.76, "refractive_index_at_589_nm": 2.38, "refractive_index_at_589_nm_by_polarisation": {"along b": 2.32, "at 15° from a": 2.37, "at 17° from c": 2.44}, "birefringence_at_long_wavelengths": 0.048, "birefringence_at_589_nm": 0.118, "abbe_number": null, "onset_of_direct_absorption_at_1_per_μm_eV": 2.42, "onset_above_band_gap_eV": 0.28, "onset_of_direct_absorption_at_10_per_μm_eV": 2.64, "direct_absorption_at_589_nm_per_μm": 0, "efficiency_of_an_ideal_solar_cell_0.5_μm_thick_by_direct_absorption_percent": 12.4}, "ground_state": {"method": "r²SCAN+rVV10", "program": "dft", "energy_above_hull_meV_per_atom": 48, "magnetic_order": "none"}, "notes_on_the_results": {"notes": ["Every transition is moved up by 0.46 eV, which makes the least direct gap 2.28 eV, as in HSE06. The band gap in HSE06 is 2.14 eV, and without phonons nothing is absorbed between the two.", "The transition across r²SCAN+rVV10's least direct gap, at the zone-boundary point k = (0.5, 0, 0), is forbidden or nearly so: its Kane energy 2|p|²/m is under 0.01 eV. The first transition at that point whose mean Kane energy is 1 eV or more lies 0.71 eV higher.", "Some polarisation reaches 1 per μm at 2.41 eV, and at 2.49 eV all of them do, a spread of 0.08 eV. The first polarisation lies at 43° from a and the last at 39° from a, 81° apart.", "Up to 9 eV, the mean ε₂, smoothed by 0.1 eV, has peaks of 2.2 at 2.8 eV, 5.4 at 4.3 eV and 7.6 at 5.7 eV.", "The mean index rises by 0.3369 from 656 to 486 nm, for an Abbe number of 4.1, which doesn't count, since the crystal absorbs at or near those wavelengths.", "Sunlight (AM1.5G) offers 11.7 mA/cm² above the band gap of 2.14 eV, of which a film 500 nm thick on a mirror, with no reflection at its front, absorbs 7.4 by direct transitions. With only the radiative loss of a perfect absorber with that gap, a film's efficiency would be 12.4%."]}, "run_times": {"this_property": ["HSE06 single point with band energies (12 atoms, 36 k-points, bands at 10 k-points): 31 s on 16 vCPUs (Intel Xeon).", "r²SCAN+rVV10 single point with independent-particle optics (12 atoms, 48 k-points, 24-point k-mesh for the optics, 120 bands, k·p interpolation between the k-points): 2.2 min on 4 vCPUs (Intel Xeon).", "r²SCAN+rVV10 single point with independent-particle optics (12 atoms, 48 k-points, 1 k-point for the optics, 24 empty bands): 59 s on 4 vCPUs (Intel Xeon).", "Together these used 21 vCPU-minutes."]}}